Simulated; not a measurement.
{"film": "amorphous Ga₂O₃", "defect": "an oxygen vacancy", "method": "Plane-wave PAW DFT in VASP 6.6.1, with the potentials In_d, Ga_d_GW, Zn, O and H, at 450 eV, in a periodic amorphous cell of about 72 metal atoms, made self-consistent at the one k-point (¼, ¼, ¼). Each run begins with a rough one in PBEsol, which in a charged cell gives a BRMIX warning, as it starts from neutral atoms. Every run is a single point at a structure that r²SCAN relaxed in our DFT code, in a cell that a learned potential had quenched. A defect's structure is a minimum from a search about one site. It needn't be the lowest there, nor its charge the stable one. The cell has one defect for about 100 O, and a uniform background cancels any charge. Its O are matched to the perfect film's by the least movement, which also names any vacant site, and a distance from the defect is from the nearest of that site and its H. r²SCAN and LAK are meta-GGAs, and HSE06 is a screened hybrid. A quadrupole coupling, as NMR sees it, is C_Q = eQV_zz/h, where V_zz is the largest principal value in size of the electric field gradient at the nucleus, with the atoms at rest and no spin. η is that tensor's asymmetry, from 0 to 1, and near 1 the sign of C_Q means little. Q is 2.85783 for ²H, −25.58 for ¹⁷O, 772 for ¹¹⁵In, 107 for ⁷¹Ga and 122 for ⁶⁷Zn, in mb (Pyykkö, Mol. Phys. 116, 1328, 2018), the last good to 8%. The cores are frozen, so their polarisation is left out. The atoms described are any H, any hydroxyl's O, the nearest metal to any H on metal and, where electrons are trapped, the nearby metal or pair of metals whose spheres gain most s electrons in r²SCAN. Beside an H, those must also match the metals that hold the electrons in our DFT code. If that leaves no O or no metal, the most changed one is added, which is that within 4 Å whose 1s level the defect moves most, up or down. In, Ga and Zn count as bonded to O within 2.65, 2.35 and 2.5 Å, and to H within 2.45, 2.2 and 2.25, and H to O within 1.3.", "film's_making": "The film is modelled by 8 cubic, periodic and stoichiometric cells of 180 atoms, with no surface and no hydrogen of their own. A learned potential cooled each from a melt, at 10 K/ps from 1,900 to 700 K, at no pressure. r²SCAN relaxed the cells to zero pressure, though a cube keeps a shear stress of about 1 GPa, and aged them: it put a vacancy (neutral, and +2) or a proton at each O, or a hydride beside each metal atom, relaxed, undid that and relaxed again, and kept any form that was over 0.04 eV lower with no O–O or metal–metal bond. A wider search can still find lower ones. A sputtered or ALD film isn't made so, and its structure may differ.", "known_errors": "Against PySCF's r²SCAN with all electrons in 11 small molecules, the gradients at In, Ga and Zn were on average 10 to 12% too small with the usual potentials, and 2 to 4% with semicore ones, which free the next s and p shells. With either they were about 4% too small at O, and 3% too large at H. In four cells of amorphous InGaZnO₄, semicore potentials raised In's by 10%, Ga's by 9% and Zn's by 4%. No value here is corrected for that. In five defects' cells with the usual potentials, a cutoff of 600 eV or four k-points moved an element's in r²SCAN by under 1% on average. No larger cell was tried, and no second code has repeated a film.", "lab_check": "Against seven measured couplings of Zn, Ga and O in crystalline oxides and hydroxides, r²SCAN's median miss was 20%, which misses our bar of 15%, LAK's 20% and HSE06's 18%. r²SCAN's were 20 to 26% too small at three Ga, 43% at the one Zn, and up to 17% too large at three O. With semicore potentials, which we tried afterwards, its median miss was 18%. We found none at In or H, or in a film.", "series": "Quadrupole couplings: oxygen vacancies in amorphous Ga₂O₃", "cell": {"name": "cell 1, site 178", "atoms_with_no_defect": "Ga72 O108", "side_Å": 12.95, "film's_density_g/cm³": 5.26}, "charge": "0", "metals_about_the_vacant_site_in_the_perfect_film": "Ga3", "atoms_within_4_Å_of_the_defect_or_described_below,_by_their_numbers_in_this_cell,_xyz_in_Å": "the vacant site: 0.00 0.00 0.00; Ga 31: -1.12 0.46 -0.61; Ga 6: 0.77 -1.33 -0.54; Ga 58: 1.05 0.37 1.81; O 173: -0.45 2.22 -0.85; O 94: 1.98 -1.04 1.07; O 137: 0.51 -0.81 -2.53; O 116: 1.37 2.09 1.18; O 177: -0.67 0.90 2.59; O 140: -2.63 0.90 0.45; O 157: -0.19 -2.88 -0.06; Ga 17: 1.43 2.50 -0.74; O 170: -2.29 -0.13 -2.03; O 141: 2.58 1.23 -1.67; Ga 40: -2.12 1.82 1.98; O 95: 2.05 -2.66 -1.15; Ga 0: 1.90 0.27 -3.12; O 136: -3.04 -2.31 -0.07; O 114: 1.57 0.17 3.59", "nuclei": [{"nucleus": "¹⁷O of atom 94", "is": "the most changed O within 4 Å", "neighbours_(and_how_many_O_each_metal_has)": "Ga at 1.84 Å (4 O), Ga at 1.96 Å (5 O), Ga at 2.04 Å (4 O)", "from_the_defect_Å": 2.48, "in_the_perfect_film": "Ga at 1.90 Å (5 O), Ga at 1.93 Å (5 O), Ga at 2.00 Å (5 O)", "moved_from_there_Å": 0.13, "in_the_perfect_film_in_r²SCAN": {"C_Q_MHz": 5.54, "η": 0.75}, "C_Q_MHz": {"r²SCAN": 6.05, "LAK": 5.54, "HSE06": 6.26}, "η": {"r²SCAN": 0.84, "LAK": 0.89, "HSE06": 0.83}}, {"nucleus": "⁷¹Ga of atom 31", "is": "a metal with a share of the trapped electrons", "neighbours": "O at 1.90, 1.90 and 1.93 Å; nearest metal Ga at 2.60 Å", "from_the_defect_Å": 1.36, "in_the_perfect_film": "O at 1.83, 1.84, 1.85 and 1.87 Å; nearest metal Ga at 3.07 Å", "moved_from_there_Å": 0.56, "s_electrons_gained_in_r²SCAN": 0.1, "in_the_perfect_film_in_r²SCAN": {"C_Q_MHz": -13.7, "η": 0.61}, "C_Q_MHz": {"r²SCAN": -18.5, "LAK": -19.8, "HSE06": -19.3}, "η": {"r²SCAN": 0.77, "LAK": 0.72, "HSE06": 0.76}}, {"nucleus": "⁷¹Ga of atom 6", "is": "a metal with a share of the trapped electrons", "neighbours": "O at 1.88, 1.94, 2.04 and 2.07 Å; nearest metal Ga at 2.60 Å", "from_the_defect_Å": 1.63, "in_the_perfect_film": "O at 1.85, 1.88, 1.90, 2.00 and 2.02 Å; nearest metal Ga at 2.77 Å", "moved_from_there_Å": 0.25, "s_electrons_gained_in_r²SCAN": 0.07, "in_the_perfect_film_in_r²SCAN": {"C_Q_MHz": -24.3, "η": 0.28}, "C_Q_MHz": {"r²SCAN": -21.1, "LAK": -22.5, "HSE06": -22.0}, "η": {"r²SCAN": 0.15, "LAK": 0.14, "HSE06": 0.15}}], "other_atoms_within_4_Å": {"columns": "the atom (and its neighbours), its distance from the defect in Å, C_Q in MHz in the perfect film in r²SCAN, the same here in r²SCAN, LAK and HSE06, and η here in r²SCAN", "rows": ["Ga 58 (4 O, was 5 O) 2.12 18.4 24.2 24.3 25.1 0.76", "O 173 (Ga3) 2.42 5.43 5.49 5.14 5.68 0.29", "O 137 (Ga3) 2.70 4.33 4.10 3.92 4.18 0.27", "O 116 (Ga3) 2.77 6.58 6.63 6.21 6.80 0.48", "O 177 (Ga3) 2.82 5.29 5.78 5.39 5.91 0.76", "O 140 (Ga3) 2.82 5.59 5.85 5.46 6.05 0.41", "O 157 (Ga3) 2.89 5.07 4.96 4.48 5.21 0.53", "Ga 17 (5 O) 2.97 18.5 15.6 15.6 15.9 0.20", "O 170 (Ga3) 3.06 6.40 5.94 5.52 6.17 0.41", "O 141 (Ga3) 3.30 6.34 6.22 5.91 6.36 0.35", "Ga 40 (4 O) 3.42 -17.2 -13.3 -13.4 -14.0 0.30", "O 95 (Ga3) 3.54 4.42 4.65 4.40 4.83 0.20", "Ga 0 (4 O) 3.66 13.0 -11.6 -11.6 -11.9 0.82", "O 136 (Ga3) 3.82 5.26 5.18 4.82 5.37 0.58", "O 114 (Ga3) 3.93 4.61 4.19 3.84 4.39 0.84"]}, "run_times": ["r²SCAN ground state, with core levels and field gradients, in VASP, 2 runs (179 to 180 atoms): 492 to 642 s each on 16 vCPUs (AMD EPYC).", "LAK ground state, with core levels and field gradients, in VASP (179 atoms): 660 s on 16 vCPUs (Intel Xeon).", "HSE06 ground state, with core levels and field gradients, in VASP (179 atoms): 2,959 s on 16 vCPUs (AMD EPYC)."]}